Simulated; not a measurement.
{"formula": "MnSnS4", "space_group": "P2/m", "property": "dielectric response", "method": {"name": "r²SCAN+rVV10 finite displacements for the vibrations and the Born charges, by forces and Berry phases, and HSE06 perturbation theory for the electronic permittivity, at 0 K, in its magnetic order", "program": "dft", "known_error": "In our tests of this method on magnetic insulators in which HSE06 gave a value, most of them with a U, the electronic permittivity was typically 5% from the measured one (12 crystals, whose mean errors reached 10%), and the static one typically 7% (15, many measured at room temperature, whose mean errors reached 21%), but no tested crystal was made of layers or chains."}, "notes": ["Perturbation theory here doesn't take r²SCAN with spin, so the electronic permittivity is HSE06's, on the same structure.", "The indices and the reflectance, at normal incidence, hold well below the gap and above the vibrations, and the polarisability is by Clausius and Mossotti's relation. A single permittivity is a mean over directions, and the single index and the reflectance follow from the mean electronic permittivity. The principal indices are listed lowest first, and the birefringence is their spread.", "Tensors have x along a and y in the plane of a and b, and a Born tensor is that of the atom at its site's listed position, with a row for each direction of the field. An element's sites are numbered in the structure's order.", "The listed frequencies are harmonic, at Γ and transverse, with each degenerate set given once. Stability away from Γ wasn't calculated.", "The values leave out spin–orbit coupling.", "The remaining notes are on the crystal's structure and ground state.", "Without a U, the gap in r²SCAN+rVV10 of a compound with moments on an open d shell can be several times too narrow.", "r²SCAN+rVV10 can choose the wrong magnetic order, or give one to a crystal that really has none."], "caution": "Some of these results are doubtful; see the notes after them.", "structure": {"cell": {"a": 6.114, "b": 3.531, "c": 6.177, "beta": 108.67}, "sites": [["Mn", "1a", 0, 0, 0], ["Sn", "1e", 0.5, 0.5, 0], ["S", "2m", 0.2351, 0, 0.759], ["S", "2n", 0.2188, 0.5, 0.2292]], "relaxed_in": "r²SCAN+rVV10", "starting_structure": "a calculated one from the Alexandria database"}, "values": {"static_permittivity": 16.3, "electronic_permittivity": 9.64, "ionic_permittivity": 6.7, "refractive_index": 3.11, "principal_refractive_indices": [2.308, 3.206, 3.651], "birefringence": 1.342, "reflectance_below_the_gap": 0.263, "electronic_polarisability_Å3_per_formula_unit": 22.4, "static_permittivity_tensor": [[19.6, 0, -0.05], [0, 23.8, 0], [-0.05, 0, 5.67]], "electronic_permittivity_tensor": [[10.3, 0, -0.11], [0, 13.3, 0], [-0.11, 0, 5.33]], "born_charges_e": [{"site": "Mn", "mean": 2.81, "tensor": [[2.58, 0, -0.62], [0, 5.18, 0], [-0.23, 0, 0.66]]}, {"site": "Sn", "mean": 4.02, "tensor": [[6.45, 0, 0.81], [0, 4.54, 0], [0.26, 0, 1.06]]}, {"site": "S1", "mean": -1.7, "tensor": [[-2.84, 0, 0.19], [0, -1.81, 0], [0.22, 0, -0.45]]}, {"site": "S2", "mean": -1.71, "tensor": [[-1.68, 0, -0.28], [0, -3.05, 0], [-0.24, 0, -0.41]]}], "infrared_active_frequencies_cm-1": [102, 113, 169, 246, 262, 267, 298, 334, 360], "permittivity_that_each_adds": [0.07, 0.55, 1.71, 2.44, 0.49, 1.2, 0.2, 0.0, 0.04], "other_optical_frequencies_cm-1": [222, 230, 234, 250, 296, 328], "highest_polar_longitudinal_frequency_cm-1": 365}, "ground_state": {"method": "r²SCAN+rVV10", "program": "dft", "energy_above_hull_meV_per_atom": 50, "magnetic_order": "antiferromagnetic"}, "notes_on_the_results": {"notes": ["Light that passes straight through the layers has indices of 3.205 and 3.651, which differ by 0.445.", "For a field straight across the layers the static permittivity is 5.67. Of the 6.70 that the ions add to the mean permittivity, 2.44 comes from the vibration at 246 cm⁻¹ (kinetic energy 53% Mn and 47% S), 1.71 from that at 169 cm⁻¹ (44% Sn, 43% S and 13% Mn) and 1.20 from that at 267 cm⁻¹ (62% S, 28% Mn and 10% Sn). The lowest vibration that adds 0.1 or more is at 113 cm⁻¹ (41% Sn, 32% S and 28% Mn), and adds 0.55. The polar vibrations' mean frequency, weighted by what each adds and taken over inverse squares, is 197 cm⁻¹.", "The lowest optical vibration's kinetic energy is 38% Sn, 33% Mn and 29% S, and the highest one's 51% S, 39% Mn and 10% Sn.", "Where the gap without exact exchange is narrow or closed, as it is here, HSE06's electronic permittivity can be far off.", "The structure's symmetry forbids piezoelectricity.", "For comparison, the crystal was relaxed again and calculated wholly in PBEsol, with a U of 3.9 eV on Mn, without dispersion forces. Its volume there is 1.9% larger. Its gap on the k-mesh is then 0.31 eV. That gives a mean electronic permittivity of 12.86 and a static one of 18.3, with the lowest vibration at 93 cm⁻¹. That relaxation, and any run in PBEsol with phonons or Berry phases, count in this record's times, but not in its values."]}, "run_times": {"this_property": ["r²SCAN+rVV10 finite-difference Γ-point phonons with their ground state (12 atoms, 100 k-points, spin-polarised): 87 s on 16 vCPUs (AMD EPYC).", "r²SCAN+rVV10 single point with Berry-phase polarisation, 13 runs (12 atoms, 264 k-points, spin-polarised): 8 to 48 s each on 16 vCPUs, summing to 4.2 min.", "HSE06 single point (12 atoms, 30 k-points, spin-polarised): 19 s on 16 vCPUs (AMD EPYC).", "HSE06 DFPT permittivity and Born charges with their ground state (12 atoms, 30 k-points, further k-points of its own for the field's response, spin-polarised): 3.9 min on 32 vCPUs (AMD EPYC).", "PBEsol+U single point, 12 runs (12 atoms, spin-polarised): from 3 s (24 k-points, light settings) to 7 s (40 k-points) on 4 vCPUs (AMD EPYC), summing to 58 s.", "PBEsol+U single point (12 atoms, 192 k-points, spin-polarised): 21 s on 16 vCPUs (Intel Xeon).", "PBEsol+U search for the lowest filling of the orbitals, 2 runs (12 atoms, 8 k-points, spin-polarised, light settings): 2 s each on 4 vCPUs (AMD EPYC).", "PBEsol+U relaxation, 2 runs (12 atoms, spin-polarised): 10 s (72 k-points, 8 steps) and 13 s (144 k-points, 2 steps) on 16 vCPUs (Intel Xeon).", "PBEsol+U single point with band energies, 3 runs (12 atoms, 144 k-points, spin-polarised): from 22 s (bands at 150 k-points) to 32 s (bands at 48 k-points) on 16 vCPUs (Intel Xeon), summing to 81 s.", "PBEsol+U DFPT Γ-point phonons, permittivity and Born charges with their ground state (12 atoms, 144 k-points, further k-points of its own for the field's response, spin-polarised): 82 s on 16 vCPUs (AMD EPYC).", "Together these used 4.6 vCPU-hours."]}}